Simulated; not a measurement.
{"formula": "Bi6FeNb3O18", "space_group": "P1", "property": "electric field gradients and quadrupole couplings", "method": {"name": "r²SCAN+U (U = 2.5 eV on Fe)", "program": "dft", "known_error": "In our tests on 74 crystals, none a known magnet or with a U, 83 quadrupole couplings lay typically 10% from the measured ones, but small ones can be far off, and in four salts with nearly degenerate d orbitals Fe's Mössbauer splittings were mostly 1.6 to 3 times too large."}, "notes": ["The gradients are for atoms at rest. Vzz is the tensor's principal value of largest size. A coupling is the size of eQVzz/h, for the isotope's tabulated quadrupole moment Q (Stone, IAEA, INDC(NDS)-0833, 2021, and for Bi arXiv:2503.19488). A site's number counts its element's sites in the structure's order. The gradients are calculated with harder PAW data than usual, which can change the gradients at elements other than Bi by about a tenth.", "Spin–orbit coupling is left out, which can move the gradients at and beside Bi. In our tests it moved some heavy elements' by next to nothing, and Bi's in Bi₂Se₃ by over half.", "The gradients are those of the magnetic state, whose order, uneven filling of the orbitals or slight distortion can give a site a gradient or an asymmetry that the structure's symmetry forbids. Where it makes a site's atoms differ, the largest is given. An NQR line leaves out the hyperfine field of that order, which would split it.", "The remaining notes are on the crystal's structure and ground state.", "In our tests on oxides, the gap in r²SCAN with a U missed measured ones by 0.5 eV on average, and was about as often too wide as too narrow.", "r²SCAN+U can choose the wrong magnetic order, or give one to a crystal that really has none."], "caution": "Some of these results are doubtful; see the notes after them.", "structure": {"cell": {"a": 5.44, "b": 5.501, "c": 13.093, "alpha": 90.2, "beta": 101.65, "gamma": 90.24}, "sites": [["Bi", "1a", 0, 0, 0], ["Bi", "1a", 0.0399, 0.5111, 0.1948], ["Bi", "1a", 0.2661, 0.509, 0.6153], ["Bi", "1a", 0.4432, 0.4691, -0.0043], ["Bi", "1a", 0.5887, 0.99, 0.1997], ["Bi", "1a", 0.7448, 1.0124, 0.6157], ["Fe", "1a", 0.3341, 0.0652, 0.7767], ["Nb", "1a", 0.1676, 0.0591, 0.4279], ["Nb", "1a", 0.6678, 0.561, 0.4285], ["Nb", "1a", 0.8417, 0.5696, 0.7793], ["O", "1a", 0.026, 0.305, 0.7303], ["O", "1a", 0.0282, 0.0651, 0.2878], ["O", "1a", 0.0944, 0.7959, 0.7327], ["O", "1a", 0.247, 0.2742, 0.1003], ["O", "1a", 0.2697, 0.7697, 0.1008], ["O", "1a", 0.329, 0.1111, 0.5989], ["O", "1a", 0.3455, 0.0947, 0.921], ["O", "1a", 0.3699, 0.3777, 0.4253], ["O", "1a", 0.4648, 0.8795, 0.4281], ["O", "1a", 0.5278, 0.3925, 0.7676], ["O", "1a", 0.6435, 0.8851, 0.7673], ["O", "1a", 0.6665, 0.5897, 0.2877], ["O", "1a", 0.6707, 0.6074, 0.5977], ["O", "1a", 0.7505, 0.2745, 0.1006], ["O", "1a", 0.7781, 0.7738, 0.1031], ["O", "1a", 0.9064, 0.3067, 0.468], ["O", "1a", 0.968, 0.5627, 0.9194], ["O", "1a", 0.9698, 0.8057, 0.4714]], "relaxed_in": "r²SCAN+U (U = 2.5 eV on Fe)", "starting_structure": "a calculated one from the Materials Project"}, "values": {"sites": {"Bi1": {"Vzz_1e21_V_per_m2": -44.4, "asymmetry": 0.58, "Vzz_axis": "at 22° to its shortest bond (to O)", "isotope": "209Bi", "quadrupole_coupling_size_MHz": 453, "highest_NQR_line_MHz": 73.4}, "Bi2": {"Vzz_1e21_V_per_m2": -36.3, "asymmetry": 0.53, "Vzz_axis": "at 35° to its shortest bond (to O)", "isotope": "209Bi", "quadrupole_coupling_size_MHz": 371, "highest_NQR_line_MHz": 60.4}, "Bi3": {"Vzz_1e21_V_per_m2": -28.8, "asymmetry": 0.59, "Vzz_axis": "at 25° to its shortest bond (to O)", "isotope": "209Bi", "quadrupole_coupling_size_MHz": 294, "highest_NQR_line_MHz": 47.5}, "Bi4": {"Vzz_1e21_V_per_m2": -47.0, "asymmetry": 0.1, "Vzz_axis": "at 27° to its shortest bond (to O)", "isotope": "209Bi", "quadrupole_coupling_size_MHz": 480, "highest_NQR_line_MHz": 79.9}, "Bi5": {"Vzz_1e21_V_per_m2": -51.1, "asymmetry": 0.42, "Vzz_axis": "towards a neighbouring O", "isotope": "209Bi", "quadrupole_coupling_size_MHz": 521, "highest_NQR_line_MHz": 85.6}, "Bi6": {"Vzz_1e21_V_per_m2": -24.7, "asymmetry": 0.71, "Vzz_axis": "at 43° to its shortest bond (to O)", "isotope": "209Bi", "quadrupole_coupling_size_MHz": 252, "highest_NQR_line_MHz": 40.2}, "Fe": {"Vzz_1e21_V_per_m2": -4.04, "asymmetry": 0.79}, "Nb1": {"Vzz_1e21_V_per_m2": 4.54, "asymmetry": 0.3, "isotope": "93Nb", "quadrupole_coupling_size_MHz": 35.1, "highest_NQR_line_MHz": 5.81}, "Nb2": {"Vzz_1e21_V_per_m2": 5.64, "asymmetry": 0.06, "isotope": "93Nb", "quadrupole_coupling_size_MHz": 43.7, "highest_NQR_line_MHz": 7.28}, "Nb3": {"Vzz_1e21_V_per_m2": 7.08, "asymmetry": 0.42, "isotope": "93Nb", "quadrupole_coupling_size_MHz": 54.8, "highest_NQR_line_MHz": 9.0}, "O1": {"Vzz_1e21_V_per_m2": -2.2, "asymmetry": 0.56, "isotope": "17O", "quadrupole_coupling_size_MHz": 1.36, "highest_NQR_line_MHz": 0.387}, "O2": {"Vzz_1e21_V_per_m2": -2.55, "asymmetry": 0.51, "isotope": "17O", "quadrupole_coupling_size_MHz": 1.58, "highest_NQR_line_MHz": 0.452}, "O3": {"Vzz_1e21_V_per_m2": 2.94, "asymmetry": 0.35, "isotope": "17O", "quadrupole_coupling_size_MHz": 1.82, "highest_NQR_line_MHz": 0.533}, "O4": {"Vzz_1e21_V_per_m2": -3.75, "asymmetry": 0.5, "isotope": "17O", "quadrupole_coupling_size_MHz": 2.32, "highest_NQR_line_MHz": 0.667}, "O5": {"Vzz_1e21_V_per_m2": 3.32, "asymmetry": 0.69, "isotope": "17O", "quadrupole_coupling_size_MHz": 2.05, "highest_NQR_line_MHz": 0.572}, "O6": {"Vzz_1e21_V_per_m2": 3.18, "asymmetry": 0.41, "isotope": "17O", "quadrupole_coupling_size_MHz": 1.97, "highest_NQR_line_MHz": 0.572}, "O7": {"Vzz_1e21_V_per_m2": -3.89, "asymmetry": 0.39, "isotope": "17O", "quadrupole_coupling_size_MHz": 2.41, "highest_NQR_line_MHz": 0.704}, "O8": {"Vzz_1e21_V_per_m2": 1.71, "asymmetry": 1.0, "isotope": "17O", "quadrupole_coupling_size_MHz": 1.06, "highest_NQR_line_MHz": 0.28}, "O9": {"Vzz_1e21_V_per_m2": 1.81, "asymmetry": 0.78, "isotope": "17O", "quadrupole_coupling_size_MHz": 1.12, "highest_NQR_line_MHz": 0.308}, "O10": {"Vzz_1e21_V_per_m2": -2.97, "asymmetry": 0.5, "isotope": "17O", "quadrupole_coupling_size_MHz": 1.84, "highest_NQR_line_MHz": 0.527}, "O11": {"Vzz_1e21_V_per_m2": -4.4, "asymmetry": 0.49, "isotope": "17O", "quadrupole_coupling_size_MHz": 2.72, "highest_NQR_line_MHz": 0.783}, "O12": {"Vzz_1e21_V_per_m2": -2.22, "asymmetry": 0.89, "isotope": "17O", "quadrupole_coupling_size_MHz": 1.38, "highest_NQR_line_MHz": 0.37}, "O13": {"Vzz_1e21_V_per_m2": 2.64, "asymmetry": 0.61, "isotope": "17O", "quadrupole_coupling_size_MHz": 1.63, "highest_NQR_line_MHz": 0.461}, "O14": {"Vzz_1e21_V_per_m2": -3.98, "asymmetry": 0.61, "isotope": "17O", "quadrupole_coupling_size_MHz": 2.46, "highest_NQR_line_MHz": 0.696}, "O15": {"Vzz_1e21_V_per_m2": -4.99, "asymmetry": 0.82, "isotope": "17O", "quadrupole_coupling_size_MHz": 3.09, "highest_NQR_line_MHz": 0.841}, "O16": {"Vzz_1e21_V_per_m2": 1.76, "asymmetry": 0.69, "isotope": "17O", "quadrupole_coupling_size_MHz": 1.09, "highest_NQR_line_MHz": 0.303}, "O17": {"Vzz_1e21_V_per_m2": -2.87, "asymmetry": 0.27, "isotope": "17O", "quadrupole_coupling_size_MHz": 1.78, "highest_NQR_line_MHz": 0.526}, "O18": {"Vzz_1e21_V_per_m2": 1.78, "asymmetry": 0.8, "isotope": "17O", "quadrupole_coupling_size_MHz": 1.1, "highest_NQR_line_MHz": 0.301}}}, "ground_state": {"method": "r²SCAN+U", "program": "dft", "energy_above_hull_meV_per_atom": 0, "magnetic_order": "antiferromagnetic"}, "notes_on_the_results": {"notes": ["By Löwdin's projections, Bi1's p orbital along the axis of Vzz holds 0.63 electrons, and the two across it 0.51 each on average; Bi4's p orbital along the axis of Vzz holds 0.63 electrons, and the two across it 0.51 each on average; Bi5's p orbital along the axis of Vzz holds 0.62 electrons, and the two across it 0.50 each on average. These counts move charge from anions to cations, so they compare only between sites with like neighbours, and to about 0.03 electron. In our tests an imbalance of under 0.2 electron followed the gradient poorly.", "Where the asymmetry is near 1, Vzz's sign and axis say little."]}, "run_times": {"this_property": ["r²SCAN+U single point with electric field gradients (56 atoms, 60 k-points, spin-polarised, 800 eV cutoff): 18 min on 32 vCPUs (AMD EPYC).", "r²SCAN+U single point (56 atoms, 60 k-points, spin-polarised): 8.8 min on 16 vCPUs (AMD EPYC).", "Together these used 12 vCPU-hours."]}}